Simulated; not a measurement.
{"formula": "BaGa2O3S", "space_group": "Imm2", "property": "surface energy and band edges", "of": {"face": "(1 1 0)", "terminations": ["S, with GaO at 0.55 Å beneath it as cut", "O, with O at 1.04 Å and BaGa2 at 1.34 Å beneath it as cut"]}, "method": {"name": "r²SCAN on a slab, with HSE06 for the band edges that are marked so", "program": "dft", "known_error": "In our tests on ten faces, ionisation energies were on average 0.4 eV off in HSE06 and 0.8 in r²SCAN, and up to 1.1 and 1.7 too low (MgO), and seven faces' affinities 0.3 and 0.4 eV off on average, and up to 0.9 and 1.2; the surface energy is untested."}, "notes": ["The band edges are the crystal's own, and leave out the face's states in the gap, which either side may hold.", "The cut breaks 8.2 Ba–O (2.77 to 3.05 Å), 2.7 Ba–S (3.27 Å), 2.7 Ga–O (1.84 Å) and 2.7 Ga–S (2.27 Å) bonds per nm², for the two new faces together.", "The slab's two sides differ, so its energy and stress are their means, and any pair of numbers is in the order of the terminations.", "The slab is bare and stoichiometric. A learned potential (PET-OMat) chose its cut and starting positions, from which r²SCAN relaxed it, with its middle held. A reconstruction may have been missed.", "The remaining notes are on the crystal's structure and ground state.", "The gap in r²SCAN is typically 20 to 30% too narrow, by our tests."], "values": {"mean_surface_energy_J_per_m2": 0.95, "ionisation_energy_eV": [6.95, 6.69], "electron_affinity_eV": [3.35, 3.1], "ionisation_energy_hse06_eV": [7.46, 7.21], "electron_affinity_hse06_eV": [3.08, 2.83], "filled_surface_states_above_valence_top_eV": 1.05, "mean_tensile_surface_stress_averaged_over_directions_N_per_m": 1.5, "outer_atoms_move_out_from_slab_middle_A": [{"S": 0.56}, {"O": -0.47}]}, "structure": {"cell": {"a": 8.957, "b": 9.911, "c": 5.509}, "sites": [["Ba", "2a", 0, 0, 0], ["Ba", "2b", 0, 0.5, 0.3278], ["Ga", "8e", 0.1951, 0.1879, 0.4879], ["O", "4d", 0, 0.2017, 0.3883], ["O", "8e", 0.2176, 0.1717, 0.8188], ["S", "4c", 0.304, 0, 0.3303]], "relaxed_in": "r²SCAN", "starting_structure": "a calculated one, made by putting other elements into a structure from the Materials Project or the Crystallography Open Database and relaxing it with the learned potential PET-OMat", "slab": {"atoms": 42, "thickness_A": 19.9, "surface_cell": {"a": 5.51, "b": 7.23, "gamma": 67.6}}}, "ground_state": {"method": "r²SCAN", "program": "dft", "energy_above_hull_meV_per_atom": 14, "magnetic_order": "none"}, "run_times": {"this_property": ["The learned potential PET-OMat, first guess at the structure, which DFT may not use (14 atoms): 12 s on 4 vCPUs (AMD EPYC).", "The learned potential PET-OMat, screening and relaxations of candidate slabs, 4 runs (at most 128 atoms): from 2.2 min (1 face) to 6.2 min (12 faces) on 16 vCPUs, summing to 14 min.", "r²SCAN single point, 12 runs: from 14 s (28 atoms, 12 k-points, cell with vacuum) to 4.8 min (84 atoms, 48 k-points, cell with vacuum) on 16 vCPUs (AMD EPYC), summing to 13 min.", "r²SCAN single point, 9 runs: from 12 s (14 atoms, 48 k-points) to 58 s (42 atoms, 12 k-points, cell with vacuum) on 4 vCPUs, summing to 4.3 min.", "r²SCAN relaxation in a fixed cell (42 atoms, 6 k-points, cell with vacuum, 5 steps): 5 s on one H100 GPU.", "r²SCAN relaxation in a fixed cell, 5 runs (cell with vacuum): from 25 s (42 atoms, 6 k-points, 6 steps) to 50 s (70 atoms, 6 k-points, 8 steps) on 16 vCPUs (AMD EPYC), summing to 3.1 min.", "r²SCAN single point with band energies, 3 runs (12 k-points, cell with vacuum): from 53 s (42 atoms, bands at 29 k-points) to 1.8 min (70 atoms, bands at 22 k-points) on 16 vCPUs, summing to 4.2 min.", "r²SCAN single point with band energies, 2 runs (14 atoms, bands at 1 k-point): 10 s (32 k-points) and 12 s (45 k-points) on 4 vCPUs (AMD EPYC).", "HSE06 single point with band energies (14 atoms, 32 k-points, bands at 2 k-points): 18 s on 16 vCPUs (AMD EPYC).", "HSE06 single point, 3 runs (6 k-points, cell with vacuum): from 55 s (28 atoms) to 84 s (42 atoms) on 16 vCPUs (AMD EPYC), summing to 3.6 min.", "Together these used 10 vCPU-hours and 5 s of an H100.", "These runs were for 5 cuts of its faces together."]}}